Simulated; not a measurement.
{"formula": "K2TlPu3O12", "space_group": "R-3m", "property": "magnetic ordering temperature, exchange couplings and magnons", "method": {"name": "r²SCAN+U (U = 1 eV on Pu) fit to collinear orders' energies, with a classical Monte Carlo", "program": "The DFT code and UppASD 6.0.2", "known_error": "Our tests had too few crystals with such spins to give its error."}, "notes": ["These values belong to the calculated collinear order, which may well not be the real one, and another order would have others.", "The couplings are from the energies of collinear orders, with the relaxed crystal held. 14 runs were made, in cells of up to 36 atoms. The k-meshes have 18 to 27 points.", "The Curie–Weiss temperature is much rougher than an ordering temperature, and can have the wrong sign where couplings compete.", "With the same couplings, quantum spins S would have mean-field and Curie–Weiss temperatures (S + 1)/S times as large as these classical ones.", "With a U the couplings and magnons may still be too strong. Classical spins order too low, which can hide that in the temperature.", "The remaining notes are on the crystal's structure and ground state.", "With spin–orbit coupling a gap in r²SCAN+U is usually too narrow, so it needn't be nearer the real one than the gap without.", "r²SCAN+U can choose the wrong magnetic order, or give one to a crystal that really has none."], "caution": "Some of these results are doubtful; see the notes after them.", "structure": {"cell": {"a": 7.891, "c": 17.361}, "sites": [["K", "6c", 0, 0, 0.3895], ["Tl", "3a", 0, 0, 0], ["Pu", "9d", 0.5, 0, 0.5], ["O", "18h", 0.13, 0.87, 0.1413], ["O", "18h", 0.1304, 0.8696, 0.7344]], "relaxed_in": "r²SCAN+U (U = 1 eV on Pu)", "starting_structure": "a calculated one from the Alexandria database"}, "values": {"curie_temperature_K": null}, "ground_state": {"method": "r²SCAN+U", "program": "dft", "energy_above_hull_meV_per_atom": 144, "magnetic_order": "ferrimagnetic", "kind_of_order_is_decided_in_this_method": false}, "notes_on_the_results": {"notes": ["Because of the f moments of Pu, none of the figures below is given as a value.", "They are fitted to E = −Σ J e·e over pairs of unit vectors, so a positive J favours parallel spins. There are 7 couplings, out to 7.9 Å, which take in those of longer bonds. Of the couplings, 1 is too small to tell from none, and taken as none. The fit misses the energies by 0.00 meV per spin, where those energies span 5.5 meV per spin. The spins are Pu 1.0 μB, by the orders' net moments. Spin–orbit coupling is left out, and the functional describes the f moments of Pu badly, so what follows may be far from the truth.", "The chief couplings in meV, each with the first atom's number of such neighbours and how their spins lie: Pu–Pu −2.10 (4 at 3.95 Å, 67% opposed), 0.00 (4 at 6.22 Å, 67% opposed), +0.06 (4 at 6.83 Å, 67% opposed), −0.01 (2 at 7.37 Å, parallel), +0.15 (4 at 7.89 Å, parallel), +0.01 (2 at 7.89 Å, parallel).", "All of one atom's couplings add up to: Pu +3.35 meV. In such a sum each counts as positive where it favours this order. In the model, parallel spins lie 5.5 meV per spin above this order, with the structure held.", "Cooled in UppASD, the model ends in a spiral or canted state, 0.69 meV per spin below this order. That gain is 29.2% of the cooled state's energy. In that state the Pu–Pu pairs at 3.95 Å that are parallel in this order have a mean cosine of −0.50, and the Pu–Pu pairs at 3.95 Å that are opposed in this order have a mean cosine of −0.50.", "In a classical Monte Carlo (UppASD) the cooled state orders at 2.9 K, against 18 K in mean field. That state isn't the collinear order that was calculated. In one direction its order has next to no stiffness, since its layers or chains are hardly coupled or since couplings cancel, and a lone layer or chain of such spins never quite orders. So the Monte Carlo's figure is only an estimate: the temperature at which the order spreads across the finite sample that was simulated, or across one of its layers. Whether and where the real crystal orders would depend on its anisotropy and on quantum fluctuations, which are left out. The Curie–Weiss temperature is −29 K for these classical spins. In a ferrimagnet the Curie–Weiss temperature describes only the susceptibility far above the transition, and says little about the transition itself.", "The remaining notes are on the crystal's structure and ground state.", "The ground state's moments on plutonium are the spins alone, without the orbital moments that spin–orbit coupling brings. The real moments on plutonium, and their order, may be quite different, or they may vanish.", "The magnetic order is undecided, since the lowest states are too close to rank with confidence."]}, "run_times": {"this_property": ["r²SCAN+U single point, 2 runs (18 atoms, 3×3×3 k-mesh, spin-polarised): 60 s to 1.8 min each on 4 vCPUs (Intel Xeon).", "r²SCAN+U single point, 12 runs (36 atoms, spin-polarised): from 36 s (25 k-points) to 2.4 min (18 k-points) on 16 vCPUs, summing to 16 min.", "UppASD, classical Heisenberg Monte Carlo temperature scan with the model's ground state (3 spins and 30 couplings per cell, supercells of some thousands of spins): 51 s on 16 vCPUs (AMD EPYC).", "Together these used 4.6 vCPU-hours."]}}